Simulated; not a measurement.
{"material": "amorphous Sn₆₅Al₂₆Mg₉ oxide", "nominal_atomic_percent": {"Al": 9.35, "Mg": 3.24, "O": 64.03, "Sn": 23.38}, "how_its_cells_were_made": "The learned potential PET-MAD-S 1.6 cooled 6 melts of about 100 atoms (starting temperature 3300 to 3800 K) at 72 to 83 K/ps, with its pressure corrected to DFT's, to 45% of their starting temperature, and then to 300 K in a few ps. VASP, in r²SCAN+rVV10 without spin, then relaxed each glass's atoms and volume at 0 K. Springs kept the hot anions from pairing. So fast a quench leaves more disorder than a real glass has, and the composition may really crystallise or unmix.", "cell": "Number 3 of 6. One cell's values scatter about the glass's.", "atoms_in_the_cell": {"Al": 8, "Mg": 4, "O": 62, "Sn": 23}, "structure": {"method": "A learned potential's quench, last relaxed in r²SCAN+rVV10 by our DFT code.", "cubic_cell_side_angstrom": 10.443, "positions_angstrom": {"Al": [[2.05, 3.07, 9.56], [5.32, 9.88, 1.74], [6.82, 9.14, 8.95], [3.57, 4.24, 2.86], [3.86, 1.34, 4.43], [4.81, 6.76, 7.7], [5.66, 2.47, 7.03], [1.98, 6.24, 8.94]], "Mg": [[10.11, 0.4, 9.49], [0.66, 6.88, 5.34], [1.21, 5.28, 1.47], [2.17, 0.68, 1.18]], "O": [[8.17, 6.69, 10.05], [8.59, 1.08, 0.2], [8.58, 9.43, 8.65], [10.07, 9.63, 3.15], [10.38, 1.64, 1.95], [4.95, 1.21, 5.98], [5.63, 2.62, 8.75], [2.65, 0.22, 5.68], [1.96, 3.72, 2.5], [9.36, 7.42, 7.29], [5.77, 10.43, 8.37], [2.13, 3.03, 7.76], [3.13, 5.92, 7.55], [0.29, 5.59, 8.74], [5.08, 8.15, 2.46], [4.65, 3.95, 1.46], [0.16, 0.24, 7.59], [9.82, 4.51, 1.6], [0.4, 6.34, 3.36], [2.38, 0.93, 3.21], [3.87, 10.01, 0.54], [8.78, 3.79, 9.17], [0.86, 5.1, 6.1], [4.96, 0.22, 3.48], [1.24, 7.93, 8.57], [2.5, 7.86, 4.94], [5.68, 6.21, 6.05], [1.13, 9.94, 0.02], [4.59, 3.77, 6.49], [3.18, 7.14, 10.06], [0.5, 2.34, 9.81], [7.15, 9.56, 2.59], [7.72, 1.64, 3.25], [0.26, 8.77, 5.52], [3.89, 8.32, 7.97], [3.79, 5.25, 4.39], [9.07, 8.84, 0.84], [5.28, 5.46, 8.98], [6.3, 9.03, 0.2], [8.76, 5.65, 5.33], [6.15, 6.02, 0.9], [8.45, 7.0, 2.66], [3.14, 5.91, 2.05], [7.91, 0.44, 5.8], [2.3, 2.73, 5.14], [3.14, 0.36, 8.42], [7.73, 5.23, 7.63], [2.39, 4.75, 10.07], [5.76, 1.16, 1.12], [1.97, 8.66, 2.53], [0.16, 1.09, 4.89], [7.89, 8.47, 5.33], [7.38, 3.58, 0.77], [3.11, 2.09, 0.08], [6.96, 3.09, 5.92], [6.96, 4.43, 3.43], [0.53, 6.91, 0.54], [9.81, 2.73, 6.73], [6.42, 7.72, 7.97], [5.18, 8.88, 5.55], [9.73, 3.47, 4.09], [4.68, 2.89, 3.72]], "Sn": [[1.46, 9.7, 4.27], [7.16, 4.94, 9.62], [2.72, 4.44, 6.28], [6.22, 2.82, 2.19], [4.71, 1.18, 9.77], [0.93, 2.43, 3.51], [9.36, 2.95, 0.44], [4.27, 5.61, 0.32], [8.6, 2.19, 5.13], [3.48, 7.42, 3.32], [7.55, 6.87, 6.47], [4.27, 9.95, 6.93], [9.66, 4.61, 7.37], [9.01, 5.22, 3.36], [8.79, 0.22, 1.97], [6.55, 9.83, 4.54], [9.85, 7.47, 9.32], [1.23, 1.59, 6.65], [9.25, 9.45, 6.66], [7.24, 7.65, 1.26], [5.7, 4.51, 5.0], [2.66, 9.05, 9.53], [10.43, 7.93, 2.13]]}}, "density": {"method": "The volume that VASP's r²SCAN+rVV10 gave after the learned potential's quench.", "known_error": "It was 4% from the measured density (root mean square) in 45 oxide glasses and dense films.", "g_per_cm3": 5.88}, "thermal_conductivity": {"method": "Calculated by the harmonic theory of Allen and Feldman, in r²SCAN+rVV10 without spin, by our plane-wave PAW DFT code. That relaxed the cell's atoms again at its volume, to 0.003 eV/Å, and found its force constants by perturbation theory, at 500 eV and Γ. They were interpolated to 4×4×4 wavevectors, with the long-ranged forces of the Born charges. A mode's diffusivity sums its couplings to the others by the heat flux, and we gave that sum's delta function a Gaussian's standard deviation of 1.3 meV, which is four spacings of the lower half of the modes. The modes have Bose–Einstein statistics, and the structure is frozen at every temperature. Anharmonicity, the long free paths of sound waves, any electrons' heat and a film's interfaces are left out.", "known_error": "It usually reads low, and it failed its check on films. For about 55 bulk oxide glasses at room temperature, it gave a median 0.8 of the measured value, and 0.65 to 1.1 for eight in ten. About a quarter of those were measured as diffusivities, which we multiplied by our own heat capacities. For 19 oxide and nitride films the median was 0.8 too, but that range was 0.5 to 1.6, and it predicted the changes between one laboratory's films no better than assuming none. In–Zn and In–Ga–Zn oxides read 0.45 to 0.75, and no oxide of Hf or Zr could be checked. Other temperatures are nearly unchecked, and the cold values can be much lower still, as Si₃N₄'s was at 100 K.", "at_300_k_w_per_m_k": 0.884, "along_x_y_and_z_at_300_k_w_per_m_k": [0.872, 0.906, 0.873], "by_temperature_w_per_m_k": {"100 K": 0.426, "150 K": 0.6, "200 K": 0.728, "250 K": 0.819, "300 K": 0.884, "400 K": 0.964, "500 K": 1.01, "600 K": 1.04}}, "dielectric_response": {"method": "Perturbation theory in r²SCAN+rVV10 by our DFT code, on a shifted 2×2×2 mesh, with the ions' part from the harmonic modes at Γ. One soft mode can dominate that part in a cell.", "known_error": "These weren't themselves checked against measurements. In 356 oxide cells both constants were a median 2% above those of a method in VASP, whose static constant erred by about 25% against measured oxides. That one was 1.6 to 1.8 times too high for five of nine films with much La or Zr, and only 0.4 to 0.6 of the four highest measured constants, those of Nb₂O₅, SrTa₂O₆, LaLuO₃ and a bismuth borate.", "electronic_dielectric_constant": 3.91, "static_dielectric_constant": 13.7, "mean_born_charges_e": {"Al": 2.98, "Mg": 2.15, "O": -2.03, "Sn": 4.07}}, "run_times": ["r²SCAN+rVV10 relaxation, perturbation theory with a field and Allen–Feldman sums in our DFT code (97 atoms): 743 s on 16 vCPUs (AMD EPYC)."]}